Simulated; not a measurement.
{"formula": "Tb3InN", "space_group": "Pm-3m", "property": "electric field gradients and quadrupole couplings", "method": {"name": "r²SCAN", "program": "our DFT code", "known_error": "In our tests on 74 crystals, 83 quadrupole couplings of various elements lay typically 10% from the measured ones, and within 25% four times in five, though small ones can be far off."}, "notes": ["The gradients are for atoms at rest. Vzz is the tensor's principal value of largest size.", "Spin–orbit coupling is left out, which can move the gradients at and beside In. In our tests it moved some heavy elements' by next to nothing, and Bi's in Bi₂Se₃ by over half.", "In our tests on five metals of lanthanides with 4f in the core, each relaxed in both codes, our DFT code's and VASP's gradients at atoms other than the lanthanide and Pt differed by up to a quarter, and small ones and their asymmetries by more.", "The remaining notes are on the crystal's structure and ground state.", "Tb is calculated as trivalent, with its 4f electrons held in the core, so their moment and levels are left out. Its PAW file is pslibrary's, regenerated with an added f projector that was set by agreement with VASP."], "values": {"sites": {"Tb": {"Vzz_1e21_V_per_m2": null}, "In": {"Vzz_1e21_V_per_m2": 0.0}, "N": {"Vzz_1e21_V_per_m2": 0.0}}}, "structure": {"cell": {"a": 4.825}, "sites": [["Tb", "3c", 0, 0.5, 0.5], ["In", "1a", 0, 0, 0], ["N", "1b", 0.5, 0.5, 0.5]], "relaxed_in": "r²SCAN", "starting_structure": "a measured one from the Crystallography Open Database"}, "ground_state": {"method": "r²SCAN", "program": "our DFT code", "energy_above_hull_meV_per_atom": 0, "magnetic_order_without_4f_moments": "none"}, "notes_on_the_results": {"notes": ["In 10²¹ V/m², Vzz comes out as −33.1 (asymmetry 0.00) at Tb. That isn't given as a value, since the 4f electrons are frozen as a round shell, which leaves out their own gradient."]}, "run_times": {"this_property": ["Our DFT code, r²SCAN single point with electric field gradients, 2 runs (5 atoms): 8 s (13×13×13 k-mesh) and 11 s (3,456 k-points) on 4 vCPUs (AMD EPYC)."]}}